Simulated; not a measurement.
{"formula": "LiLa2RuO6", "space_group": "P2_1/c", "property": "orbital make-up of the electronic states", "method": {"name": "r²SCAN, with Löwdin's projections of the states", "program": "our DFT code", "known_error": "In our tests on 61 crystals, our DFT code and VASP agreed within 0.05 eV on a centre and 1 point on a share nine times in ten, but another choice of orbitals often changes a share by 10 to 60% of itself, and typically moves a centre by 0.1 eV, or by 0.3 for an early metal's d and 0.7 for a metal's p."}, "notes": ["Our DFT code projects the states on free atoms' orbitals, made orthogonal by Löwdin's method, and our own script averages over energy, so counts and shares are approximate.", "A shell's centre is the mean energy of the middle 80% of its filled states, over all its element's atoms, and its marks are the means around their 10% and 90% points. Its count includes its share of the bonds, so a formally empty shell has one too.", "What a shell has below the lowest energy that is counted, as in the 2s bands of N, O and F, is left out, so its count can be short.", "Energies are from the valence-band top, and states are counted down to −12 eV. A shell may have gaps between its marks, so its centre is a mean and needn't be a level. Weight in a distant band can pull a mark far out, and the centre too.", "The shares of the highest filled and the lowest empty state are means over any states that are degenerate with them. Those within 0.3 eV can differ, since a flatter band nearby can outweigh that state.", "The rest of the states lies in shells that aren't named, such as most elements' outer s, or in no orbital, as between the atoms. Most metals' empty p shells aren't projected on, so their neighbours' counts and shares take in part of that weight.", "The d shell of La is wide enough to take in part of the neighbours' states, so its weight in the filled states can be too high.", "The f shell of La is empty in the free atom, so its count is mixed in from other states, and its weight in the filled states depends much on the projection.", "The remaining notes are on the crystal's structure and ground state.", "r²SCAN can choose the wrong magnetic order, or give one to a crystal that really has none."], "caution": "The crystal's structure or ground state is in some doubt; see the notes after the results.", "structure": {"cell": {"a": 5.548, "b": 5.648, "c": 9.599, "beta": 125.25}, "sites": [["Li", "2a", 0, 0, 0], ["La", "4e", 0.2404, 0.047, 0.7489], ["Ru", "2d", 0.5, 0, 0.5], ["O", "4e", 0.1769, 0.1981, 0.4589], ["O", "4e", 0.2604, 0.7184, 0.4565], ["O", "4e", 0.338, 0.0195, 0.2582]], "relaxed_in": "r²SCAN", "starting_structure": "a measured one from the Crystallography Open Database"}, "values": {"filled_shells": {"La 5d": {"electrons_per_atom": 1.1, "centre_eV": -3.17, "lower_mark_eV": -5.3, "upper_mark_eV": -1.2}, "La 4f": {"electrons_per_atom": 0.2, "centre_eV": -2.21, "lower_mark_eV": -4.3, "upper_mark_eV": -0.8}, "Ru 4d": {"electrons_per_atom": 5.5, "centre_eV": -4.2, "lower_mark_eV": -5.7, "upper_mark_eV": -0.3}, "O 2p": {"electrons_per_atom": 4.8, "centre_eV": -2.63, "lower_mark_eV": -5.1, "upper_mark_eV": -1.0}}, "shares_within_0.3_eV_of_the_valence_band_top_percent": {"O 2p": 55, "Ru 4d": 37, "La 5d": 3, "La 4f": 1, "the rest": 3}, "shares_within_0.3_eV_of_the_conduction_band_bottom_percent": {"Ru 4d": 60, "O 2p": 31, "La 5d": 5, "La 4f": 2, "the rest": 3}, "shares_of_the_highest_filled_state_percent": {"O 2p": 57, "Ru 4d": 36, "La 5d": 2, "La 4f": 1, "the rest": 2}, "shares_of_the_lowest_empty_state_percent": {"Ru 4d": 61, "O 2p": 28, "La 5d": 6, "La 4f": 2, "the rest": 3}}, "ground_state": {"method": "r²SCAN", "program": "our DFT code", "energy_above_hull_meV_per_atom": 0, "magnetic_order": "antiferromagnetic"}, "notes_on_the_results": {"notes": ["The remaining notes are on the crystal's structure and ground state.", "Without a U, the gap in r²SCAN of a compound with moments on an open d shell can be several times too narrow.", "The ground state leaves out spin–orbit coupling, which is strong on Ru, and can change or remove the moments, and with them the order and any gap."]}, "run_times": {"this_property": ["Our DFT code, r²SCAN single point with density of states (40 atoms, 4×4×4 k-mesh, 7×7×7 k-mesh for the density of states, spin-polarised): 3.0 min on 16 vCPUs (AMD EPYC)."]}}